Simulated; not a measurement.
{"formula": "V3Mo(PO4)6", "space_group": "P1", "property": "band gap", "method": {"name": "HSE06, without phonons or spin–orbit coupling", "program": "dft", "known_error": "In our tests on 44 magnetic insulators of 3d metals, HSE06 missed the measured gap, mostly an edge of absorption, by 0.7 eV on average, and was usually too wide."}, "notes": ["The least direct gap is taken within one spin.", "An atomic sphere holds only a third to three quarters of a 4d or 5d ion's spin.", "Coordinates of k are in the reciprocal axes of the conventional cell.", "The remaining notes are on the crystal's structure and ground state.", "The gap in r²SCAN+U may be too narrow, but a U on Mo or W can also open a gap in a crystal that is really a metal.", "r²SCAN+U can choose the wrong magnetic order, or give one to a crystal that really has none.", "A U can give moments to a compound with one d electron that really has none, as it does the metal SrVO₃, and VO₂, whose ions really pair.", "With a U, an order of the d orbitals can distort a crystal far more than it really does."], "caution": "Some of these results are doubtful; see the notes after them.", "values": {"band_gap_eV": 0.73, "gap_type": "indirect, but nearly direct", "valence_top_at": "zone-boundary point k = (0.5, 0, −0.5)", "conduction_bottom_at": "Γ", "least_direct_gap_eV": 0.76, "least_direct_gap_at": "Γ", "sizes_of_the_largest_moments_within_atomic_spheres_μB": {"Mo": 1.05, "V": 0.81}}, "structure": {"cell": {"a": 8.342, "b": 8.363, "c": 8.672, "alpha": 90.19, "beta": 118.56, "gamma": 119.85}, "sites": [["V", "1a", 0, 0, 0], ["V", "1a", 0.006, 0.5035, 0.5094], ["V", "1a", 0.5623, 0.7744, 0.3469], ["Mo", "1a", 0.5726, 0.2789, 0.8537], ["P", "1a", 0.0565, 0.881, 0.6749], ["P", "1a", 0.0698, 0.6706, 0.1798], ["P", "1a", 0.5015, 0.3881, 0.1816], ["P", "1a", 0.5022, 0.6181, 0.678], ["P", "1a", 0.7803, 0.1027, 0.1784], ["P", "1a", 0.8012, 0.1719, 0.6821], ["O", "1a", 0.0195, 0.8215, 0.1393], ["O", "1a", 0.0375, 0.8873, 0.8419], ["O", "1a", 0.0857, 0.6389, 0.3606], ["O", "1a", 0.1029, 0.7251, 0.6626], ["O", "1a", 0.2353, 0.0732, 0.6882], ["O", "1a", 0.2782, 0.5453, 0.6534], ["O", "1a", 0.2997, 0.7477, 0.2128], ["O", "1a", 0.3168, 0.1913, 0.1592], ["O", "1a", 0.4565, 0.5435, 0.1999], ["O", "1a", 0.4736, 0.6408, 0.4931], ["O", "1a", 0.5257, 0.392, 0.0184], ["O", "1a", 0.5477, 0.4622, 0.7144], ["O", "1a", 0.6019, 0.1089, 0.011], ["O", "1a", 0.6199, 0.156, 0.7001], ["O", "1a", 0.6572, 0.9071, 0.2074], ["O", "1a", 0.6779, 0.8093, 0.8329], ["O", "1a", 0.684, 0.0086, 0.509], ["O", "1a", 0.7201, 0.4469, 0.3594], ["O", "1a", 0.8356, 0.8089, 0.4953], ["O", "1a", 0.908, 0.2696, 0.3509], ["O", "1a", 0.9078, 0.4789, 0.0248], ["O", "1a", 0.9197, 0.3662, 0.6498], ["O", "1a", 0.945, 0.1049, 0.1426], ["O", "1a", 0.9777, 0.1701, 0.8529]], "relaxed_in": "r²SCAN+U (U = 1 eV on V and 2.7 eV on Mo)", "starting_structure": "a guess, made by putting other elements into a known structure and scaling its cell"}, "ground_state": {"method": "r²SCAN+U", "program": "dft", "energy_above_hull_meV_per_atom": 29, "band_gap_eV": 0.54, "magnetic_order": "ferromagnetic"}, "notes_on_the_results": {"notes": ["Both edges belong to the majority spin.", "HSE06 can hold up moments and open a false gap in a compound of a 4d or 5d metal that is really a metal, as many ruthenates and molybdates are.", "The remaining notes are on the crystal's structure and ground state.", "The crystal's relaxation began in space group R3 with 34 atoms in the primitive cell, and didn't keep that symmetry.", "Started from a learned potential's guess instead, DFT relaxes the crystal into another form, with space group P1 and 13.03 Å³ per atom, which is 12 meV per atom lower, and which the energy above the hull doesn't count."]}, "run_times": {"this_property": ["HSE06 single point with band energies, 2 runs (34 atoms, 3×3×3 k-mesh, bands at 8 k-points, spin-polarised): 1.8 to 1.9 min each on 32 vCPUs (AMD EPYC).", "PBEsol+U single point, 2 runs (34 atoms, 8 k-points, spin-polarised): 22 to 28 s each on 4 vCPUs (AMD EPYC).", "PBEsol+U search for the lowest filling of the orbitals (34 atoms, 8 k-points, spin-polarised, light settings): 6.7 min on 4 vCPUs (AMD EPYC).", "Together these used 2.5 vCPU-hours."]}}